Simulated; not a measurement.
{"formula": "MgCu3", "space_group": "Pm-3m", "property": "plasma frequency and Fermi velocity", "method": {"name": "r²SCAN", "program": "The DFT code and BoltzTraP2 26.3.1", "known_error": "In our tests on 28 metals, its plasma frequencies missed the measured ones by 13% in the median and were mostly too high, most of all in the magnets Fe and FeSn, at 1.7 and 2.6 times the measured."}, "notes": ["BoltzTraP2 interpolated the bands from 344 irreducible k-points. The sums over the Fermi surface are at 300 K, without spin–orbit coupling. The plasma frequency is Drude's, unscreened. All electrons are taken to have one mean free path λ, which isn't calculated. Correlations that make electrons heavier are left out."], "caution": "The crystal's structure or ground state is in some doubt; see the notes after the results.", "values": {"plasma_frequency_eV": 8.78, "rms_fermi_velocity_1e5_m_per_s": 11.3, "resistivity_times_mean_free_path_1e-16_ohm_m2": 7.32}, "structure": {"cell": {"a": 3.725}, "sites": [["Mg", "1a", 0, 0, 0], ["Cu", "3c", 0, 0.5, 0.5]], "relaxed_in": "r²SCAN", "starting_structure": "a calculated one from the Open Quantum Materials Database"}, "ground_state": {"method": "r²SCAN", "program": "dft", "energy_above_hull_meV_per_atom": 71, "magnetic_order": "none"}, "notes_on_the_results": {"notes": ["On their own k-mesh, these sums have 0.30 states per eV and atom at the Fermi level.", "The remaining notes are on the crystal's structure and ground state.", "Another structure of this formula, one built by analogy with a form of MgAu₃, in space group P6_3/mmc, lies 14 meV per atom below the crystal."]}, "run_times": {"this_property": ["r²SCAN single point with band energies, 5 runs (4 atoms, 864 k-points): from 4 s (bands at 60 k-points) to 16 s (bands at 320 k-points) on 4 vCPUs (Intel Xeon), summing to 51 s.", "BoltzTraP2, band interpolation and Boltzmann transport, 3 runs (4 atoms, 3 bands): from 9 s (344 irreducible k-points) to 14 s (60 irreducible k-points) on 4 vCPUs (AMD EPYC), summing to 34 s.", "Together these used 5.7 vCPU-minutes."]}}